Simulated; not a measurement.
{"molecule": "SMe", "what": "The cross section and rate for the ionisation of methanethiyl radical by electrons, with its polarisability, in the gas", "formula": "CH3S", "smiles": "C[S]", "about": "Each species is calculated as one molecule in vacuum, in its lowest form found. Molecules are chosen to fill series, and some have never been made.", "method": {"structure": "The lowest form found of the neutral, a doublet, from starts that the learned potential OrbMol-v2 proposed. It was relaxed in ωB97X-D3(BJ), in PySCF.", "cross_section": "The binary-encounter-Bethe (BEB) model of Kim and Rudd (Phys. Rev. A 50, 3954), a formula with no fitted constant, on the binding and kinetic energies of Hartree–Fock orbitals from PySCF 2.15.1. Those are in def2-TZVP. The level with the largest share (96%) of the orbital that ωB97X-D3(BJ)'s ion lacks is moved to ωB97M-V's vertical ionisation energy, as is any that lies above that, and the others keep Hartree–Fock's energies, which are often too deep. The rates depend strongly on those levels, so they're rougher than the peak. It's the total over all the ions that a collision gives, but leaves out excitation followed by autoionisation. Orbitals of like energies are listed together. Atoms beyond Ne have that basis uncontracted, and SBKJC core potentials, after Huo and Kim (Chem. Phys. Lett. 319, 576). Ionisation from those cores is left out.", "on_G₀W₀'s_levels": "The same sum, on ωB97X-D3(BJ)'s orbitals in that basis, with their binding energies from PySCF's G₀W₀ (density-fitted, by analytic continuation), and with no level moved. Each estimates a band of the photoelectron spectrum, without spin–orbit coupling, though beyond about 20 eV a real band often breaks up into satellites. Levels that DFT puts deeper than 40 eV only keep DFT's energies, and are marked so. A level's make-up is Löwdin's, in the free atoms' orbitals. Each spin has levels of its own, which only roughly stand for the ion's multiplets.", "dipole_and_polarisability": "ωB97M-V without its VV10 term, in PySCF, with all electrons in x2c-TZVPPall and diffuse functions. The polarisability is the electronic part alone, from the dipole in small static fields."}, "checks_against_measurements": ["On 13 measured peak cross sections of main-group molecules (etchants, CO2 and halides of Si, Ga, Ge and Sn), BEB on Hartree–Fock's levels is off by a mean of 1.54 Å² (20.6%), and it misses the limits that were set beforehand (20% in values, 50% in their differences, and 85% of those with the right sign). Its mean signed error is -9.8%, and its largest is 3.71 Å². Its differences between related molecules are 38% off, and 10 of the 11 that are clearly not zero have the right sign. On those 13, BEB on G₀W₀'s levels is off by 22.7%, and misses the limits too. On 7 more (alcohols, oxides of nitrogen and C2H2), which are too few to judge, the two are off by 12.5% and 20.6%, or 16.1% and 19.5% with a rough value for SiMe4.", "The rates, and the cross sections away from the peak, aren't checked.", "On 240 measured photoelectron bands up to 20 eV, of 50 small closed-shell molecules with no metal (matched in order), G₀W₀ is off by a mean of 0.24 eV (1.6%) and at most 1.0 eV, which passes the limit of 3% that was set beforehand. On 58 measured first bands of closed shells, many with heavy atoms, G₀W₀ is off by a mean of 0.15 eV (1.3%) and at most 0.5 eV, which passes the limit of 3% that was set beforehand. Radicals' aren't checked.", "On 16 measured polarisabilities (of hydrides, halides, three metallocenes and OsO4), ωB97M-V is off by a mean of 0.31 Å³ (3.6%), which passes the limit of 6% that was set beforehand, as do its trends. It had no case like this one, so this counts as unchecked."], "vertical_ionisation_energy_eV": {"ωB97M-V": 9.26, "PBE0-D3(BJ)": 9.18, "r²SCAN-D4": 9.15, "B2GP-PLYP-D3(BJ)": 9.19, "CCSD(T)": 9.26}, "Hartree–Fock_orbitals_[binding_eV,kinetic_eV,electrons]": [[9.4, 20.0, 1, "moved to the ionisation energy"], [10.0, 20.5, 1], [11.7, 22.2, 1], [13.2, 24.6, 1], [13.6, 25.2, 1], [15.8, 25.7, 1], [16.4, 24.9, 3], [21.5, 20.2, 1], [23.4, 24.3, 1], [27.7, 27.7, 1], [28.6, 22.8, 1], [306.4, 435.9, 2]], "BEB_cross_section_Å²": {"10 eV": 0.079, "12 eV": 0.478, "15 eV": 1.26, "20 eV": 2.76, "30 eV": 4.83, "50 eV": 6.39, "70 eV": 6.6, "100 eV": 6.26, "200 eV": 4.78, "500 eV": 2.72, "1000 eV": 1.62}, "its_peak": {"eV": 66, "Å²": 6.6}, "BEB_rate_coefficient_for_Maxwellian_electrons_m³_per_s": {"kT = 2 eV": {"value": 2.4e-16, "with_the_methods'_highest_and_lowest_ionisation_energies": [2.4e-16, 2.5e-16]}, "kT = 3 eV": {"value": 1.7e-15, "with_the_methods'_highest_and_lowest_ionisation_energies": [1.7e-15, 1.8e-15]}, "kT = 5 eV": {"value": 1e-14, "with_the_methods'_highest_and_lowest_ionisation_energies": [1e-14, 1e-14]}, "kT = 10 eV": {"value": 5e-14, "with_the_methods'_highest_and_lowest_ionisation_energies": [5e-14, 5e-14]}}, "on_G₀W₀'s_levels": {"G₀W₀_levels_[binding_eV,kinetic_eV,electrons,make-up]": [[9.3, 20.3, 1, "93% S 3p"], [9.8, 20.7, 1, "92% S 3p"], [10.9, 22.0, 1, "89% S 3p"], [12.9, 25.3, 1, "50% S 3p, 29% C 2p"], [13.3, 25.6, 1, "50% S 3p, 31% C 2p"], [15.1, 25.8, 1, "59% C 2p, 34% H 1s"], [15.5, 25.3, 3, "57% C 2p, 32% H 1s"], [19.9, 22.1, 1, "50% S 3s, 20% C 2p"], [20.7, 24.5, 1, "44% S 3s"], [24.5, 26.7, 1, "41% C 2s, 26% S 3s"], [24.9, 23.8, 1, "37% S 3s, 34% C 2s"], [280.4, 435.5, 2, "99% C 1s", "DFT's"]], "BEB_cross_section_Å²": {"10 eV": 0.0896, "12 eV": 0.551, "15 eV": 1.4, "20 eV": 3.06, "30 eV": 5.33, "50 eV": 6.94, "70 eV": 7.12, "100 eV": 6.72, "200 eV": 5.1, "500 eV": 2.88, "1000 eV": 1.72}, "its_peak": {"eV": 65, "Å²": 7.13}, "BEB_rate_coefficient_for_Maxwellian_electrons_m³_per_s": {"kT = 2 eV": 2.6e-16, "kT = 3 eV": 1.9e-15, "kT = 5 eV": 1.1e-14, "kT = 10 eV": 5.5e-14}, "agreement": "Its first level, at 9.31 eV, is 1% above ωB97M-V's vertical ionisation energy without its spin–orbit shift. Its peak is 8% above that on Hartree–Fock's levels, and its rate at kT = 3 eV is 12% above theirs."}, "in_ωB97M-V": {"dipole_moment_D": 1.65, "mean_polarisability_Å³": 5.27}, "atoms_in_ωB97X-D3(BJ)_Å": "C 0.000 0.000 0.000; S 1.783 -0.066 -0.069; H -0.388 -0.488 0.895; H -0.365 -0.554 -0.873; H -0.368 1.024 -0.075", "run_times": ["ωB97X-D3(BJ) relaxations of a neutral species, with its vibrations, and its single points in four functionals and with spin–orbit coupling, and its ions at that structure, its Hartree–Fock orbitals and its dipole in small fields, in PySCF (5 atoms): 114 s on 4 vCPUs (AMD EPYC).", "ωB97X-D3(BJ) single points of a neutral and its cation, with the neutral's Hartree–Fock orbitals and G0W0 levels, in PySCF (5 atoms): 15 s on 4 vCPUs (AMD EPYC)."]}